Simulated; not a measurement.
{"formula": "Ca2MnS3", "space_group": "Pnma", "property": "refractive index and optical absorption", "method": {"name": "r²SCAN by independent particles, moved to HSE06's gap, without excitons, local fields, phonons or spin–orbit coupling", "program": "dft", "known_error": "We have no test on magnets, and in our tests on 54 other crystals with direct gaps over 1.2 eV, it missed the refractive index measured below the gap by 3% on average."}, "notes": ["In a magnet one shift for all transitions is crude, and those within an ion's own shell, which colour many such crystals, are missing. Its magnetic order, with its orbitals, has less symmetry than the given structure, and so adds to any difference between polarisations. Domains, or warmth, would average that part out.", "The onsets share the error of HSE06's gap. In our tests on eight chalcogenides of divalent manganese, HSE06 missed the measured gap by 0.3 eV on average, and was about 1 eV too narrow in the one oxide.", "The remaining notes are on the crystal's structure and ground state.", "r²SCAN can choose the wrong magnetic order, or give one to a crystal that really has none."], "caution": "Some of these results are doubtful; see the notes after them.", "values": {"refractive_index_at_long_wavelengths": 2.27, "electronic_permittivity": 5.15, "refractive_index_at_589_nm": 2.38, "refractive_index_at_589_nm_by_polarisation": {"along a": 2.39, "along b": 2.39, "along c": 2.37}, "birefringence_at_long_wavelengths": 0.019, "birefringence_at_589_nm": 0.027, "abbe_number": 15, "onset_of_direct_absorption_at_1_per_μm_eV": 3.33, "onset_above_band_gap_eV": 0.3, "onset_of_direct_absorption_at_10_per_μm_eV": 3.75, "direct_absorption_at_589_nm_per_μm": 0, "efficiency_of_an_ideal_solar_cell_0.5_μm_thick_by_direct_absorption_percent": 1.9}, "structure": {"cell": {"a": 8.354, "b": 3.895, "c": 15.954}, "sites": [["Ca", "4c", 0.1035, 0.25, 0.2201], ["Ca", "4c", 0.2041, 0.25, 0.9493], ["Mn", "4c", 0.0978, 0.25, 0.6215], ["S", "4c", 0.0579, 0.25, 0.4018], ["S", "4c", 0.1545, 0.25, 0.7693], ["S", "4c", 0.3652, 0.25, 0.5716]], "relaxed_in": "r²SCAN", "starting_structure": "a calculated one from the Alexandria database"}, "ground_state": {"method": "r²SCAN", "program": "dft", "energy_above_hull_meV_per_atom": 90, "magnetic_order": "antiferromagnetic"}, "notes_on_the_results": {"notes": ["Every transition is moved up by 0.89 eV, which makes the least direct gap 3.04 eV, as in HSE06. That is also its band gap.", "The transition across r²SCAN's least direct gap is forbidden or nearly so: its Kane energy 2|p|²/m is under 0.01 eV. The first transition at that point whose mean Kane energy is 1 eV or more lies 0.81 eV higher.", "The polarisations' onsets lie close together: their spread, from where one reaches 1 per μm to where all do, is 0.05 eV.", "Up to 10 eV, the mean ε₂, smoothed by 0.1 eV, has a peak of 6.9 at 7.6 eV.", "Sunlight (AM1.5G) offers 1.7 mA/cm² above the band gap of 3.04 eV, of which a film 500 nm thick on a mirror, with no reflection at its front, absorbs 0.8. With only the radiative loss of a perfect absorber with that gap, a film's efficiency would be 1.9%.", "The order of its spins splits polarisations that the given structure makes alike, so the spread of the onsets is unsure, and the birefringence may owe something to that order.", "The remaining notes are on the crystal's structure and ground state.", "Without a U, the gap in r²SCAN of a compound with moments on an open d shell can be several times too narrow."]}, "run_times": {"this_property": ["HSE06 single point with band energies (48 atoms, 6 k-points, bands at 6 k-points, spin-polarised): 2.0 min on 32 vCPUs (AMD EPYC).", "r²SCAN single point with independent-particle optics (48 atoms, 48 k-points, 24-point k-mesh for the optics, 526 bands, k·p interpolation between the k-points, spin-polarised): 6.1 min on 16 vCPUs (AMD EPYC).", "r²SCAN single point with independent-particle optics (48 atoms, 48 k-points, 1 k-point for the optics, 198 empty bands, spin-polarised): 3.5 min on 16 vCPUs (AMD EPYC).", "Together these used 3.6 vCPU-hours."]}}